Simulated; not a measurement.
{"formula": "Cs2AgCmBr6", "space_group": "Fm-3m", "property": "refractive index and optical absorption", "method": {"name": "r²SCAN+rVV10 by independent particles, moved to HSE06's gap, without excitons, local fields, phonons or spin–orbit coupling", "program": "dft", "known_error": "We have no test on magnets, and in our tests on 54 other crystals with direct gaps over 1.2 eV, it missed the refractive index measured below the gap by 3% on average."}, "notes": ["In a magnet one shift for all transitions is crude, and those within an ion's own shell, which colour many such crystals, are missing. If p, d or f levels of Cm form a band edge, spin–orbit coupling mixes them, which can brighten a weak or forbidden transition, though not one that parity forbids. r²SCAN+rVV10 misplaces the f levels of Cm, so the transitions from or to them are unreliable.", "Spin–orbit coupling, which is left out, narrows the band gap by an estimated 0.23 eV, and may move the onsets by as much.", "The onsets share the error of HSE06's gap. We have no test on such magnets, and in our tests on four magnetic dioxides of actinides HSE06 missed the measured gap by 0.3 eV on average.", "The remaining notes are on the crystal's structure and ground state.", "Nearly all the compounds of Cm from which the hull is built are copies of like elements' compounds, so a missing competing phase is likelier than usual.", "The gap of a halide in r²SCAN+rVV10 is typically 25 to 35% too narrow, by our tests.", "With spin–orbit coupling a gap in r²SCAN+rVV10 is usually too narrow, so it needn't be nearer the real one than the gap without.", "r²SCAN+rVV10 can choose the wrong magnetic order, or give one to a crystal that really has none."], "caution": "Some of these results are doubtful; see the notes after them.", "structure": {"cell": {"a": 11.26}, "sites": [["Cs", "8c", 0.25, 0.25, 0.25], ["Ag", "4a", 0, 0, 0], ["Cm", "4b", 0.5, 0.5, 0.5], ["Br", "24e", 0.2491, 0, 0]], "relaxed_in": "r²SCAN+rVV10", "starting_structure": "a guess, made by putting other elements into another crystal's structure, with its cell estimated from like compounds, by learned potentials and a fit to DFT's volumes"}, "values": {"refractive_index_at_long_wavelengths": 1.8, "electronic_permittivity": 3.22, "refractive_index_at_589_nm": 1.83, "abbe_number": 37, "onset_of_direct_absorption_at_1_per_μm_eV": 5.03, "onset_above_band_gap_eV": 0.88, "onset_of_direct_absorption_at_10_per_μm_eV": 5.9, "direct_absorption_at_589_nm_per_μm": 0, "efficiency_of_an_ideal_solar_cell_0.5_μm_thick_by_direct_absorption_percent": 0.0}, "ground_state": {"method": "r²SCAN+rVV10", "program": "dft", "energy_above_hull_meV_per_atom": 3, "magnetic_order": "antiferromagnetic", "kind_of_order_is_decided_in_this_method": false}, "notes_on_the_results": {"notes": ["Every transition is moved up by 1.83 eV, which makes the least direct gap 4.70 eV, as in HSE06. The band gap in HSE06 is 4.15 eV, and without phonons nothing is absorbed between the two.", "The transition across r²SCAN+rVV10's least direct gap is forbidden or nearly so: its Kane energy 2|p|²/m is under 0.01 eV. The first transition at that point whose mean Kane energy is 1 eV or more lies 1.18 eV higher.", "Direct absorption that is under 1 per μm, but can still matter in a thick piece, begins at the least direct gap of 4.70 eV.", "The polarisations' onsets lie close together: their spread, from where one reaches 1 per μm to where all do, is 0.03 eV.", "Up to 12 eV, the mean ε₂, smoothed by 0.1 eV, has peaks of 2.0 at 6.1 eV, 4.8 at 7.3 eV and 5.0 at 9.3 eV.", "The order of its spins splits polarisations that the given structure makes alike, so the spread of the onsets is unsure, and the birefringence may owe something to that order.", "The remaining notes are on the crystal's structure and ground state.", "The magnetic order is undecided, since the lowest states are too close to rank with confidence. The spins lie 8.0 Å or more apart and hardly couple, so they would be paramagnetic at all but the lowest temperatures."]}, "run_times": {"this_property": ["HSE06 single point with band energies (20 atoms, 18 k-points, bands at 4 k-points, spin-polarised): 5.2 min on 32 vCPUs (Intel Xeon).", "r²SCAN+rVV10 single point with independent-particle optics, 2 runs (20 atoms, 64 k-points, spin-polarised): 65 s (1 k-point for the optics, 73 empty bands) and 8.9 min (145 empty bands, k·p interpolation between the k-points) on 16 vCPUs.", "Together these used 5.4 vCPU-hours."]}}